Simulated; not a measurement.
{"subject": "Segregation of Mo to the coincidence interface of Cu(111) with Ta-terminated WC-type TaN(0001)", "series": ["Guests at the coincidence interface of Cu(111) with Ta-terminated WC-type TaN(0001), in which the guest changes", "Mo at the interfaces of Cu (fcc), in which the other material or the faces that meet changes"], "method": "Plane-wave PAW r²SCAN, at a cutoff of 510 eV, with no spin–orbit coupling, zero-point energy or entropy. The periodic cell has 147 sites and one guest for every 0.66 nm² of the interface, 8.8 Å from its images. Its size is fixed, and its second interface, whose atoms are held, is 14.7 Å away across the Cu. The learned potential PET-MAD proposed forms at the interface from 19 starts. r²SCAN relaxed 6 of those forms, mostly the likeliest to be lowest. The perfect crystal, in a cell of 108 sites, was searched likewise. The starts had the guest both on sites and in holes, and an atom that it replaces goes to the perfect crystal. A guest beside a vacancy wasn't tried, and a large one may lie lower there. Nor was it tried on the sites of the TaN or inside that, where it may lie lower. Relaxations ran to 0.015 eV/Å, looser than the program's default, on 6 k-points with a Gaussian smearing of 0.25 eV. Each energy is a single point on 33 k-points, at a smearing of 0.15 eV, with a search for lower electronic states, extrapolated to no smearing. In those the program solves a few k-points and interpolates to the rest, which isn't its default, and the search's trials take a coarser mesh. The other cells' meshes are about as dense. The other methods are such single points on r²SCAN's lowest structures, scaled to their own volume of Cu: PBEsol (480 eV, lengths × 0.9964) and RPBE (480 eV, lengths × 1.0269). Neighbours are an element's atoms up to 1.25 times as far as its nearest. A segregation energy is a form's energy less that of the guest's lowest form in the perfect crystal, so a negative one means that the interface binds it. Whether the guest would dissolve or precipitate isn't tested.", "known_errors": "In our tests on 6 cases at interfaces, twice the area moved the lowest segregation energy by 0.04 eV on average (8% of the mean size, and at most 0.11 eV), and the change in the work of separation by 0.07 eV on average (8% of the mean size, and at most 0.18 eV). Harder searches on other potentials found a form over 0.05 eV lower, in the bulk or at the interface, in none of 20 random cases, and on the faces in 4 of 20. None of those tests had a compound wire or SiO2. ", "lab_check": "Too few measurements could be compared to pass or fail our segregation energies at interfaces. Against the only one, a loosely measured enthalpy at Al's interface with Al₂O₃, r²SCAN bound the guest too weakly, by 57% of the measured size.", "clean_interface": {"method": "r²SCAN", "surface_cells_of_wire_and_partner": [4, 3], "angle_between_their_shortest_lattice_vectors_deg": 30.0, "wire_strain_percent": 0, "partner_principal_strains_percent": [-0.6, -0.6], "wire_thickness_A": 14.7, "partner_thickness_A": 11.0, "wire_atoms_in_a_full_layer": 12, "wire_atoms_added_at_the_interface": 0, "wires_outer_layers": [{"atoms": 12, "spacing_from_the_partners_first_layer_A": 2.31}], "pairs_across_the_interface": {"Cu-N": {"shortest_A": 3.84}, "Cu-Ta": {"shortest_A": 2.54, "within_3.62_A": {"pairs_per_nm2": 54.2, "mean_A": 2.9}}}, "work_of_separation_J_m2": 3.86, "work_of_parting_one_layer_within_the_wire_J_m2": 3.1, "found_by": "learned potentials' searches over translations and the number of the wire's atoms, with the lowest forms relaxed in r²SCAN. The orientation and termination were chosen, and the interface was kept sharp."}, "in_the_perfect_crystal": [{"form": "in place of Cu", "r²SCAN": {"site_without_the_guest": {"neighbours": "12 Cu at a mean 2.53 Å", "Voronoi_volume_A3": 11.4}, "guest_to_neighbours_A": {"Cu": [2.57, 2.57, 2.57, 2.57, 2.57, 2.57, 2.57, 2.57, 2.57, 2.57, 2.57, 2.57]}, "guest_Voronoi_volume_A3": 12.0, "largest_move_of_the_host_A": 0.05, "guest_Bader_charge_e": 0.55, "guest_Hirshfeld_moment_muB": 0.0}, "PBEsol": {"guest_Hirshfeld_moment_muB": 0.0}, "RPBE": {"guest_Hirshfeld_moment_muB": 0.0}}], "at_the_interface": [{"form": "in place of Cu, 1.2 Å from the plane (the roomiest site)", "such_places_per_nm2": 13.55, "r²SCAN": {"site_without_the_guest": {"neighbours": "9 Cu at a mean 2.54 Å and 3 Ta at a mean 2.93 Å", "Voronoi_volume_A3": 12.6}, "guest_to_neighbours_A": {"Cu": [2.46, 2.58, 2.6, 2.61, 2.62, 2.62, 2.67, 2.69, 2.71], "Ta": [2.52, 3.04, 3.04]}, "guest_Voronoi_volume_A3": 13.4, "largest_move_of_the_host_A": 0.12, "guest_Bader_charge_e": 0.2, "guest_Hirshfeld_moment_muB": 0.0, "segregation_energy_eV": -1.13}, "PBEsol": {"guest_Hirshfeld_moment_muB": 0.0}, "RPBE": {"guest_Hirshfeld_moment_muB": 0.0}}, {"form": "in place of Cu, 1.1 Å from the plane", "such_places_per_nm2": 4.52, "r²SCAN": {"site_without_the_guest": {"neighbours": "9 Cu at a mean 2.54 Å and 3 Ta at a mean 2.82 Å", "Voronoi_volume_A3": 12.3}, "guest_to_neighbours_A": {"Cu": [2.48, 2.49, 2.49, 2.7, 2.71, 2.71, 2.71, 2.71, 2.72], "Ta": [2.7, 2.74, 2.76]}, "guest_Voronoi_volume_A3": 13.2, "largest_move_of_the_host_A": 0.21, "guest_Bader_charge_e": -0.03, "guest_Hirshfeld_moment_muB": 0.0, "segregation_energy_eV": -0.68}}, {"form": "in place of Cu, 3.2 Å from the plane (the tightest site)", "such_places_per_nm2": 4.52, "r²SCAN": {"site_without_the_guest": {"neighbours": "12 Cu at a mean 2.53 Å", "Voronoi_volume_A3": 11.5}, "guest_to_neighbours_A": {"Cu": [2.54, 2.54, 2.54, 2.57, 2.58, 2.58, 2.59, 2.59, 2.59, 2.59, 2.59, 2.59]}, "guest_Voronoi_volume_A3": 12.1, "largest_move_of_the_host_A": 0.06, "guest_Bader_charge_e": 0.56, "guest_Hirshfeld_moment_muB": 0.0, "segregation_energy_eV": -0.27}}, {"form": "in place of Cu, 3.2 Å from the plane", "such_places_per_nm2": 13.55, "r²SCAN": {"site_without_the_guest": {"neighbours": "12 Cu at a mean 2.53 Å", "Voronoi_volume_A3": 11.5}, "guest_to_neighbours_A": {"Cu": [2.55, 2.55, 2.56, 2.56, 2.57, 2.57, 2.57, 2.58, 2.59, 2.59, 2.61, 2.62]}, "guest_Voronoi_volume_A3": 12.1, "largest_move_of_the_host_A": 0.18, "guest_Bader_charge_e": 0.56, "guest_Hirshfeld_moment_muB": 0.0, "segregation_energy_eV": -0.07}}, {"form": "near a site of Cu, whose atom it has pushed into a hole, 1.1 Å from the plane", "such_places_per_nm2": 13.55, "r²SCAN": {"site_without_the_guest": {"neighbours": "9 Cu at a mean 2.54 Å and 3 Ta at a mean 2.93 Å", "Voronoi_volume_A3": 12.6}, "guest_off_that_site_A": 0.83, "guest_to_neighbours_A": {"Cu": [2.38, 2.43, 2.44, 2.5, 2.55, 2.62, 2.7, 2.76, 2.97], "Ta": [2.63, 2.75]}, "guest_Voronoi_volume_A3": 12.9, "largest_move_of_the_host_but_for_the_pushed_atom_A": 0.9, "guest_Bader_charge_e": 0.2, "guest_Hirshfeld_moment_muB": 0.0, "segregation_energy_eV": 0.32}}, {"form": "near a site of Cu, whose atom it has pushed into a hole, 1.1 Å from the plane", "such_places_per_nm2": 4.52, "r²SCAN": {"site_without_the_guest": {"neighbours": "9 Cu at a mean 2.54 Å and 3 Ta at a mean 2.82 Å", "Voronoi_volume_A3": 12.3}, "guest_off_that_site_A": 0.86, "guest_to_neighbours_A": {"Cu": [2.41, 2.43, 2.46, 2.47, 2.5, 2.57, 2.72, 2.81], "Ta": [2.68, 2.69]}, "guest_Voronoi_volume_A3": 12.9, "largest_move_of_the_host_but_for_the_pushed_atom_A": 1.35, "guest_Bader_charge_e": 0.21, "guest_Hirshfeld_moment_muB": 0.0, "segregation_energy_eV": 0.5}}], "lowest_form": {"segregation_energy_eV": {"r²SCAN": -1.13, "PBEsol": -1.03, "RPBE": -1.1}, "agreement": "The methods agree on the sign. In r²SCAN, PBEsol and RPBE the interface binds the guest. They span 0.10 eV, or 9% of the largest."}, "cohesion": {"method": "The cell is parted between its two materials by 13 Å of vacuum, with a dipole correction, and relaxed. The change in the work of separation is the guest's energy on the faces less that in its lowest form at the interface (Rice and Wang's measure), so a positive one strengthens it and a negative one embrittles it. This is ideal brittle parting, with no plasticity, and it matters only as far as the guest gathers there. r²SCAN relaxed 7 of the potential's forms on the faces. The two materials stay joined at the cell's second interface.", "lab_check": "This sort missed its lab check, of the sign of a guest's effect on adhesion. With the guest in the lowest form that counted on either face, r²SCAN (in some cases r²SCAN+rVV10) had the right sign in 12 of 13 cases where it lowers a measured adhesion, and in 6 of 11 where it raises one (3 of 11 before we found values on oxides' faces unsound, and stopped counting them). With the guest kept on the wire's face those were 9 of 13 and 9 of 11. Most of the measurements are loose, and a bare face can be far more reactive than a real one.", "doubts": ["Some of these results are doubtful; see the notes after them."], "with_the_guest_on_the_face_of_the_wire": {"form": "in place of Cu, 1.9 Å beneath the outermost plane of the face of Cu", "r²SCAN": {"site_without_the_guest": {"neighbours": "12 Cu at a mean 2.52 Å", "Voronoi_volume_A3": 11.3}, "guest_to_neighbours_A": {"Cu": [2.53, 2.53, 2.53, 2.57, 2.57, 2.57, 2.57, 2.57, 2.57, 2.63, 2.63, 2.63]}, "guest_Voronoi_volume_A3": 12.0, "largest_move_of_the_host_A": 0.13, "guest_Bader_charge_e": 0.59, "guest_Hirshfeld_moment_muB": 0.15, "change_in_work_function_eV": -0.02, "segregation_energy_eV": 0.01}, "PBEsol": {"guest_Hirshfeld_moment_muB": 0.0}, "RPBE": {"guest_Hirshfeld_moment_muB": 0.0}, "change_in_work_of_separation_eV_per_guest": {"r²SCAN": 1.14, "PBEsol": 1.05, "RPBE": 1.1}, "at_this_coverage": {"r²SCAN": {"J_m2": 0.27, "percent_of_the_clean_work": 7.1}}, "agreement": "The methods agree on the sign. In r²SCAN, PBEsol and RPBE it raises the work of this parting, which isn't the easiest. They span 0.09 eV, or 8% of the largest."}, "with_the_guest_on_the_face_of_the_other_material": {"form": "added, 1.9 Å beyond the outermost plane of the face of TaN", "r²SCAN": {"guest_to_neighbours_A": {"Ta": [2.56, 2.57, 2.57]}, "largest_move_of_the_host_A": 0.04, "guest_Bader_charge_e": -0.53, "guest_Hirshfeld_moment_muB": 0.03, "change_in_work_function_eV": -0.89, "segregation_energy_eV": -0.89}, "PBEsol": {"guest_Hirshfeld_moment_muB": 0.0}, "RPBE": {"guest_Hirshfeld_moment_muB": 0.0}, "change_in_work_of_separation_eV_per_guest": {"r²SCAN": 0.25, "PBEsol": 0.7}, "at_this_coverage": {"r²SCAN": {"J_m2": 0.06, "percent_of_the_clean_work": 1.6}}}, "notes_on_the_results": {"doubts": ["In r²SCAN, on the faces, the cell without the guest is magnetic, which may be an artefact.", "The clean Cu parts more easily within itself, so this isn't where the joint would break, and its own atoms may also gain by staying on the other face."]}}, "structure": {"about": "The lowest form at the interface, relaxed in r²SCAN, in Å, from the guest outwards. The interface is normal to z.", "cell": [[7.585, 4.379, 0.0], [-7.585, 4.379, 0.0], [0.0, 0.0, 25.724]], "atoms": "Mo 0.00 0.00 0.00; Cu 1.25 2.12 -0.05; Ta -0.55 -0.91 2.28; Cu 1.22 0.61 -2.19; Cu -1.56 2.08 -0.11; Cu 2.60 -0.26 -0.10; Cu -2.60 -0.27 -0.12; Cu 1.02 -2.41 -0.11; Cu -1.40 0.59 -2.19; Cu -1.35 -2.32 -0.03; Cu -0.12 -1.59 -2.19; Ta 1.98 0.59 2.22; Ta -0.50 2.03 2.22; Cu -0.11 2.73 -2.16; Cu 2.40 -1.63 -2.16; N 0.31 0.58 3.70; Cu -2.62 -1.64 -2.18; Ta 2.02 -2.33 2.22; Ta -3.06 0.60 2.23; Cu -0.02 4.07 -0.09; Cu 3.58 2.04 -0.13; Cu 2.42 2.81 -2.19; Cu 3.72 0.60 -2.19; Cu -3.90 2.04 -0.05; N 0.33 -2.35 3.72; N -2.24 -0.87 3.72; Ta -0.54 -3.79 2.23; Cu -0.10 1.31 -4.24; Ta -3.04 -2.35 2.22; Cu -2.67 2.82 -2.18; Cu 1.16 -0.87 -4.24; Cu -3.87 0.60 -2.19; Cu -1.37 -0.87 -4.24; N 2.84 -0.88 3.70; N -2.21 2.04 3.70; Cu 5.06 0.01 -0.08; Cu -5.07 -0.01 -0.09; Cu 2.44 1.33 -4.25; N 2.85 2.04 3.70; N 0.31 3.50 3.70; Ta 4.52 -0.89 2.24; Cu -2.63 1.33 -4.25; Cu -0.09 -3.06 -4.25; Ta -0.53 -0.88 5.14; Ta 2.00 0.58 5.13; Ta -0.53 2.04 5.12; Cu 1.15 3.50 -4.24; Cu -1.36 3.50 -4.22; Cu 3.68 -0.87 -4.24; Cu -3.88 -0.87 -4.24; Ta 2.00 -2.34 5.12; Ta -3.06 0.58 5.12; N -4.74 0.58 3.69; Ta -5.60 -0.89 2.24; Cu -0.10 -0.15 -6.31; Ta -0.53 -3.80 5.13; Ta -3.06 -2.34 5.12; N 5.37 0.58 3.70; N 0.31 0.58 6.57; Cu 6.27 0.59 -2.16; Cu 4.97 1.31 -4.24; Cu 1.16 2.04 -6.30; Cu 2.43 -0.14 -6.31; Cu -1.36 2.05 -6.30; Cu -5.16 1.31 -4.24; Cu -6.42 0.56 -2.18; Cu 1.16 -2.33 -6.30; Cu -2.63 -0.14 -6.30; Cu -1.36 -2.33 -6.30; Ta 4.53 -0.88 5.12; N 0.32 -2.34 6.58; N -2.22 -0.88 6.58; N 2.84 -0.88 6.57; N -2.21 2.04 6.57; N 2.84 2.04 6.57; N 0.31 3.50 6.57; Cu 3.70 2.05 -6.31; Cu -0.11 4.23 -6.30; Ta -5.58 -0.88 5.12; Cu -3.90 2.04 -6.31; Cu 4.95 -0.15 -6.30; Ta -0.53 -0.88 8.02; N -4.74 0.58 6.57; Cu -5.16 -0.15 -6.30; Ta 2.00 0.58 8.02; Ta -0.53 2.04 8.02; Cu 1.15 0.58 -8.36; Cu -1.37 0.59 -8.37; N 5.37 0.58 6.57; Cu -0.10 -1.61 -8.36; Ta 2.00 -2.34 8.02; Ta -3.06 0.58 8.02; Cu -0.10 2.78 -8.36; Cu 2.43 -1.60 -8.36; Ta -0.53 -3.80 8.02; Ta -3.06 -2.34 8.02; Cu -2.63 -1.60 -8.36; Cu 2.43 2.77 -8.36; Cu 3.69 0.58 -8.37; Cu -2.63 2.77 -8.36; Cu -3.90 0.58 -8.36; Ta 4.53 -0.88 8.02; N 0.31 0.58 9.44; N 0.32 -2.34 9.44; N -2.22 -0.87 9.44; Ta -5.58 -0.88 8.02; N 2.84 -0.87 9.44; N -2.21 2.04 9.44; N 2.85 2.04 9.44; N 0.31 3.51 9.44; Cu 6.21 0.58 -8.36; Cu -0.12 1.35 -10.43; Cu 1.16 -0.88 -10.43; Cu -1.33 -0.88 -10.42; Cu -6.43 0.58 -8.36; N -4.75 0.58 9.44; Cu 2.40 1.28 -10.42; Cu -2.66 1.28 -10.42; Cu -0.13 -3.10 -10.42; N 5.37 0.58 9.44; Ta -0.54 -0.90 10.91; Cu 1.20 3.50 -10.42; Cu -1.37 3.50 -10.43; Cu 3.73 -0.88 -10.42; Ta 1.99 0.60 10.91; Ta -0.50 2.04 10.91; Cu -3.90 -0.88 -10.43; Ta 2.03 -2.34 10.91; Ta -3.07 0.60 10.91; Ta -0.54 -3.78 10.91; Ta -3.03 -2.34 10.91; Cu 4.94 1.35 -10.42; Cu -5.18 1.35 -10.42; Ta 4.52 -0.90 10.91; Ta -5.60 -0.90 10.91; Cu -0.02 0.00 -12.50; Cu 2.51 -0.30 -12.50; Cu 0.98 -2.34 -12.50; Cu 1.16 2.04 -12.54; Cu -1.54 2.04 -12.50; Cu -2.55 -0.30 -12.50; Cu -1.37 -2.34 -12.54; Cu 3.51 2.04 -12.50; Cu -0.02 4.08 -12.50; Cu -3.90 2.04 -12.54; Cu 5.04 0.00 -12.50; Cu -5.07 0.00 -12.50"}, "run_times": ["relaxations with the learned potential PET-MAD, which propose the guest's sites, 3 runs (108 to 147 atoms): 74 to 516 s each on 16 vCPUs (AMD EPYC, Intel Xeon).", "r²SCAN relaxation, 3 runs (108 atoms): 95 to 527 s each on 8 vCPUs (AMD EPYC).", "r²SCAN relaxation, in which at least one calculation stopped for want of memory, 5 runs: 510 to 4,500 s each on 8 vCPUs (AMD EPYC, Intel Xeon).", "r²SCAN relaxation, 12 runs (109 to 148 atoms): 336 to 2,327 s each on 16 vCPUs (AMD EPYC, AMD EPYC 9755, Intel Xeon).", "r²SCAN single point, with a search for lower electronic states, in the DFT code, 3 runs (108 to 147 atoms): 36 to 220 s each on one H200.", "r²SCAN single point, with a search for lower electronic states, in the DFT code, 4 runs (108 to 148 atoms): 65 to 182 s each on one H100.", "PBEsol stresses of the perfect crystal, for its lattice, in the DFT code (1 atoms): 4 s on 16 vCPUs (AMD EPYC).", "PBEsol single point, with a search for lower electronic states, in the DFT code, 5 runs (108 to 148 atoms): 27 to 94 s each on one H100.", "PBEsol single point, with a search for lower electronic states, in the DFT code, 2 runs (108 to 147 atoms): 22 to 85 s each on one H200.", "RPBE stresses of the perfect crystal, for its lattice, in the DFT code (1 atoms): 5 s on 16 vCPUs (AMD EPYC).", "RPBE single point, with a search for lower electronic states, in the DFT code, 6 runs (108 to 148 atoms): 30 to 144 s each on one H100.", "r²SCAN single point, with a search for lower electronic states, in the DFT code, 6 runs (147 to 148 atoms): 480 to 1,836 s each on 32 vCPUs (AMD EPYC, Intel Xeon).", "PBEsol single point, with a search for lower electronic states, in the DFT code (147 atoms): 542 s on 16 vCPUs (AMD EPYC).", "RPBE single point, with a search for lower electronic states, in the DFT code (147 atoms): 888 s on 16 vCPUs (AMD EPYC).", "r²SCAN relaxation, 8 runs (147 to 148 atoms): 17 to 82 s each on one H100.", "r²SCAN single point, with a search for lower electronic states, in the DFT code, in which at least one calculation stopped for want of memory (147 atoms): 4,611 s on 16 vCPUs (AMD EPYC).", "RPBE single point, with a search for lower electronic states, in the DFT code (147 atoms): 85 s on one H200."]}